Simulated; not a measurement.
{"formula": "Tl2Pd2O7", "space_group": "Fd-3m", "property": "orbital make-up of the electronic states", "method": {"name": "r²SCAN, with Löwdin's projections of the states", "program": "our DFT code", "known_error": "In our tests on 61 crystals, our DFT code and VASP agreed within 0.05 eV on a centre and 1 point on a share nine times in ten, but another choice of orbitals often changes a share by 10 to 60% of itself, and typically moves a centre by 0.1 eV, or by 0.3 for an early metal's d and 0.7 for a metal's p."}, "notes": ["Our DFT code projects the states on free atoms' orbitals, made orthogonal by Löwdin's method, and our own script averages over energy, so counts and shares are approximate.", "A shell's centre is the mean energy of the middle 80% of its filled states, over all its element's atoms, and its marks are the means around their 10% and 90% points. Its count includes its share of the bonds, so a formally empty shell has one too.", "What a shell has below the lowest energy that is counted, as in the 2s bands of N, O and F, is left out, so its count can be short.", "Energies are from the valence-band top, and states are counted down to −12 eV, or −17 for Tl 6s. A shell may have gaps between its marks, so its centre is a mean and needn't be a level. Weight in a distant band can pull a mark far out, and the centre too.", "The shares of the highest filled and the lowest empty state are means over any states that are degenerate with them. Those within 0.3 eV can differ, since a flatter band nearby can outweigh that state.", "The rest of the states lies in shells that aren't named, such as most elements' outer s, or in no orbital, as between the atoms. Most metals' empty p shells aren't projected on, so their neighbours' counts and shares take in part of that weight.", "These states are calculated without spin–orbit coupling, which would split Tl 6p.", "The remaining notes are on the crystal's structure and ground state.", "In our tests on compounds of Rh, Ir, Pd, Pt or Au with oxygen or a halogen, the gap in r²SCAN was typically 30 to 50% narrower than HSE06's, which may itself be too wide.", "With spin–orbit coupling a gap in r²SCAN is usually too narrow, so it needn't be nearer the real one than the gap without."], "values": {"filled_shells": {"Tl 6s": {"electrons_per_atom": 0.8, "centre_eV": -5.32, "lower_mark_eV": -6.7, "upper_mark_eV": -2.2}, "Tl 6p": {"electrons_per_atom": 0.7, "centre_eV": -3.22, "lower_mark_eV": -6.4, "upper_mark_eV": -0.7}, "Pd 4d": {"electrons_per_atom": 7.8, "centre_eV": -3.66, "lower_mark_eV": -6.4, "upper_mark_eV": -0.8}, "O 2p": {"electrons_per_atom": 4.8, "centre_eV": -2.96, "lower_mark_eV": -6.3, "upper_mark_eV": -0.6}}, "shares_within_0.3_eV_of_the_valence_band_top_percent": {"O 2p": 71, "Pd 4d": 23, "Tl 6p": 1, "Tl 6s": 1, "the rest": 4}, "shares_within_0.3_eV_of_the_conduction_band_bottom_percent": {"O 2p": 45, "Pd 4d": 37, "Tl 6s": 6, "Tl 6p": 1, "the rest": 11}, "shares_of_the_highest_filled_state_percent": {"O 2p": 66, "Pd 4d": 26, "Tl 6s": 3, "the rest": 6}, "shares_of_the_lowest_empty_state_percent": {"Tl 6s": 30, "O 2p": 29, "Pd 4d": 9, "the rest": 31}}, "structure": {"origin_choice": 2, "cell": {"a": 10.136}, "sites": [["Tl", "16c", 0, 0, 0], ["Pd", "16d", 0.5, 0.5, 0.5], ["O", "8a", 0.125, 0.125, 0.125], ["O", "48f", 0.4157, 0.125, 0.125]], "relaxed_in": "r²SCAN", "starting_structure": "a calculated one from the Alexandria database"}, "ground_state": {"method": "r²SCAN", "program": "our DFT code", "energy_above_hull_meV_per_atom": 0, "magnetic_order": "none"}, "run_times": {"this_property": ["Our DFT code, r²SCAN single point with density of states (22 atoms, 5×5×5 k-mesh, 10×10×10 k-mesh for the density of states): 14 s on 16 vCPUs (Intel Xeon)."]}}